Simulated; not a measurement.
{"formula": "Y3Ag2Ga3", "space_group": "Cmcm", "property": "electric field gradients and quadrupole couplings", "method": {"name": "r²SCAN", "program": "dft", "known_error": "In our tests on 74 crystals, 83 quadrupole couplings of various elements lay typically 10% from the measured ones, and within 25% four times in five, though small ones can be far off."}, "notes": ["The gradients are for atoms at rest. Vzz is the tensor's principal value of largest size. A coupling is the size of eQVzz/h, for the isotope's tabulated quadrupole moment Q (Stone, IAEA, INDC(NDS)-0833, 2021). A site's number counts its element's sites in the structure's order."], "caution": "Some of these results are doubtful; see the notes after them.", "structure": {"cell": {"a": 4.428, "b": 10.702, "c": 14.669}, "sites": [["Y", "4c", 0, 0.1384, 0.25], ["Y", "8f", 0, 0.4086, 0.109], ["Ag", "8f", 0, 0.2955, 0.5986], ["Ga", "4c", 0, 0.8513, 0.25], ["Ga", "8f", 0, 0.1053, 0.0405]], "relaxed_in": "r²SCAN", "starting_structure": "a calculated one from the Alexandria database"}, "values": {"sites": {"Y1": {"Vzz_1e21_V_per_m2": 5.11, "asymmetry": 0.81}, "Y2": {"Vzz_1e21_V_per_m2": 3.24, "asymmetry": 0.04}, "Ag": {"Vzz_1e21_V_per_m2": 7.16, "asymmetry": 0.14}, "Ga1": {"Vzz_1e21_V_per_m2": 2.87, "asymmetry": 0.75, "Vzz_axis": "along c", "isotope": "69Ga", "quadrupole_coupling_size_MHz": 11.9, "highest_NQR_line_MHz": 6.46}, "Ga2": {"Vzz_1e21_V_per_m2": 5.12, "asymmetry": 0.41, "Vzz_axis": "at 56° to its shortest bond (to Ga)", "isotope": "69Ga", "quadrupole_coupling_size_MHz": 21.2, "highest_NQR_line_MHz": 10.9}}}, "ground_state": {"method": "r²SCAN", "program": "dft", "energy_above_hull_meV_per_atom": 35, "magnetic_order": "none"}, "notes_on_the_results": {"notes": ["By Löwdin's projections, Ga1's p orbital along the axis of Vzz holds 0.88 electrons, and the two across it 0.98 each on average; Ga2's p orbital along the axis of Vzz holds 0.84 electrons, and the two across it 0.93 each on average. These counts move charge from anions to cations, so they compare only between sites with like neighbours, and to about 0.03 electron. In our tests an imbalance of under 0.2 electron followed the gradient poorly.", "At Y1, Y2 and Ag, a coarser mesh of k-points may change the gradient by up to a quarter, or by 0.04 × 10²¹ V/m² where it is small.", "Where the asymmetry is near 1, Vzz's sign and axis say little."]}, "run_times": {"this_property": ["r²SCAN single point with electric field gradients, 2 runs (16 atoms): 18 s (288 k-points) and 32 s (648 k-points) on 16 vCPUs.", "r²SCAN single point (16 atoms, 288 k-points): 24 s on 16 vCPUs (AMD EPYC).", "Together these used 20 vCPU-minutes."]}}